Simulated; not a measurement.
{"formula": "C8H6N4O2", "space_group": "P2_1/c", "property": "spin–orbit splittings at the band edges", "method": {"name": "r²SCAN with spin–orbit coupling", "program": "dft", "known_error": "In our tests on 11 semiconductors with no atom heavier than tellurium, r²SCAN's split-off energies were typically 5% under the measured ones (in Carrier and Wei, arXiv:cond-mat/0403409), while its gaps are usually too narrow, and its spin splittings have had only one test against measurement (Sakano et al., arXiv:1205.3005)."}, "notes": ["The bands, and so the gap, were made self-consistent with spin–orbit coupling, with no atom moved.", "The crystal has an inversion, which with time reversal keeps every level twofold, so no band's spins are split.", "Coordinates of k are in the reciprocal axes of the conventional cell.", "The remaining notes are on the crystal's structure and ground state.", "In a crystal of molecules, the gap in r²SCAN+rVV10 was typically 35 to 45% narrower than by G₀W₀ in our tests."], "caution": "The crystal's structure or ground state is in some doubt; see the notes after the results.", "structure": {"cell": {"a": 3.606, "b": 15.898, "c": 13.658, "beta": 105.13}, "sites": [["C", "4e", 0.0679, 0.0077, 0.3684], ["C", "4e", 0.0926, 0.5607, 0.8062], ["C", "4e", 0.0732, 0.0513, 0.7982], ["C", "4e", 0.107, 0.5825, 0.1711], ["C", "4e", 0.2035, 0.1972, 0.8704], ["C", "4e", 0.2457, 0.5236, 0.3383], ["C", "4e", 0.2603, 0.5911, 0.275], ["C", "4e", 0.3101, 0.6369, 0.8521], ["H", "4e", 0.1219, 0.6336, 0.1198], ["H", "4e", 0.1965, 0.0021, 0.4489], ["H", "4e", 0.2939, 0.2261, 0.809], ["H", "4e", 0.3708, 0.5282, 0.4192], ["H", "4e", 0.3949, 0.6493, 0.3074], ["H", "4e", 0.4419, 0.1873, 0.5195], ["O", "4e", 0.4076, 0.6932, 0.8033], ["O", "4e", 0.3993, 0.636, 0.9523], ["N", "4e", 0.003, 0.1018, 0.9593], ["N", "4e", 0.0742, 0.1698, 0.0116], ["N", "4e", 0.0823, 0.1175, 0.8692], ["N", "4e", 0.2004, 0.2304, 0.9584]], "relaxed_in": "r²SCAN+rVV10", "starting_structure": "a measured one from the Crystallography Open Database"}, "values": {"r²SCAN_gap_without_the_coupling_eV": 3.4, "r²SCAN_gap_with_the_coupling_eV": 3.4, "valence_top_at": "Γ", "conduction_bottom_at": "zone-boundary point k = (0.5, 0, 0)", "valence_spin_splitting_meV": 0, "valence_spin_splitting_coefficient_α_eV_Å": 0, "conduction_spin_splitting_meV": 0, "conduction_spin_splitting_coefficient_α_eV_Å": 0}, "ground_state": {"method": "r²SCAN+rVV10", "program": "dft", "energy_above_hull_meV_per_atom": 294, "magnetic_order": "none"}, "notes_on_the_results": {"notes": ["Without the coupling, neither edge is a threefold level that lies clear of the other bands, so no split-off energy is given.", "The remaining notes are on the crystal's structure and ground state.", "Its volume ends 7% smaller and its cell's a ends 6% shorter than in the measured structure from which it began. The calculation leaves out thermal and zero-point expansion."]}, "run_times": {"this_property": ["r²SCAN single point, 2 runs (80 atoms): 6 s (20 k-points) and 60 s (56 k-points) on 16 vCPUs.", "r²SCAN single point with band energies, 3 runs (80 atoms, 20 k-points): from 12 s (bands at 15 k-points) to 15 s (bands at 39 k-points) on 16 vCPUs (AMD EPYC), summing to 40 s.", "r²SCAN+SOC single point with band energies (80 atoms, 20 k-points, with a search for the band edges over many further k-points): 22 s on 16 vCPUs (AMD EPYC).", "Together these used 34 vCPU-minutes."]}}